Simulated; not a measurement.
{"formula": "LiBiOS", "space_group": "Pca2_1", "property": "relaxed structure and formation energy", "method": {"name": "r²SCAN+rVV10", "program": "dft", "known_error": "On layered crystals in our tests, it missed measured formation enthalpies by 0.08 eV per atom and volumes by 1.9% on average. Its competing phases and elements may have used any of our builds. Put on one zero, their energies agreed within 0.13 meV per atom in nine of ten, but about one magnetic run in fifty ended in another state."}, "notes": ["A learned potential took the relaxation's first steps, and DFT finished it. No distortion of lower symmetry was looked for, except any that an order of spins or orbitals brings, so the crystal may be unstable against one.", "The values with spin–orbit coupling rest on a further run, with no atom moved. All the others leave it out. In our tests on four compounds of Pb, formation energies lay 0.12 eV per atom below measured enthalpies on average without the coupling, and 0.03 below with it.", "The hull is built from a list of measured and predicted phases of these elements, in the same method. Most of those were relaxed by a learned potential and then loosely by DFT, which in a few left the potential's cell as it was.", "Without spin–orbit coupling, which lowers free atoms of Tl, Pb, Bi and Po, the cohesive energy is too high.", "Our list of phases has no other structure of this formula, so none was compared.", "Its two gaps alone don't show whether spin–orbit coupling has inverted the bands.", "Without spin–orbit coupling, the gap in r²SCAN+rVV10 of a compound of Pb, Bi or Po can be far wider than the real one, as it is in PbTe and Bi₂Te₃.", "With spin–orbit coupling a gap in r²SCAN+rVV10 is usually too narrow, unless the bands are inverted, so it needn't be nearer the real one than the gap without."], "values": {"formation_energy_eV_per_atom": -1.235, "energy_above_hull_meV_per_atom": 55, "cohesive_energy_eV_per_atom": 3.76, "band_gap_eV": 1.16, "gap_is_direct": false, "least_direct_gap_eV": 1.18, "density_g_per_cm3": 5.92, "volume_Å3_per_atom": 18.52, "magnetic_order": "none", "formation_energy_with_spin_orbit_eV_per_atom": -1.154, "band_gap_with_spin_orbit_eV": 0.57, "least_direct_gap_with_spin_orbit_eV": 0.61, "dimensions_of_bonding": 2, "is_polar": true, "nearest_neighbours_Å": {"Li–O": 1.9, "Bi–O": 2.04, "Bi–S": 2.77}, "neighbours": {"Li": "3 O (1 at 1.90, 1 at 1.97 and 1 at 1.98 Å), 4 Li (2 at 2.89 and 2 at 2.99 Å) and 1 S at 3.03 Å [1 more O at 3.07 Å]", "Bi": "1 O at 2.04 Å and 4 S at 2.77 to 2.87 Å [BiOS₄ square pyramid]", "O": "3 Li (1 at 1.90, 1 at 1.97 and 1 at 1.98 Å) and 1 Bi at 2.04 Å", "S": "4 Bi at 2.77 to 2.87 Å and 1 Li at 3.03 Å"}, "shortest_distances_of_other_pairs_Å": {"Li–Bi": 3.27, "Bi–Bi": 3.9}, "lowest_mixture_of_other_formulas": [{"formula": "Li2SO4", "space_group": "P2_1/c", "share_of_atoms": 0.438, "formation_energy_eV_per_atom": -2.073, "structure_is_from": "the Materials Project"}, {"formula": "LiBiS2", "space_group": "R-3m", "share_of_atoms": 0.333, "formation_energy_eV_per_atom": -0.868, "structure_is_from": "the Materials Project"}, {"formula": "Bi", "share_of_atoms": 0.167}, {"formula": "Li2S", "space_group": "Fm-3m", "share_of_atoms": 0.062, "formation_energy_eV_per_atom": -1.511, "structure_is_from": "the Materials Project"}], "energy_above_that_mixture_meV_per_atom": 55}, "structure": {"cell": {"a": 5.662, "b": 9.32, "c": 5.615}, "sites": [["Li", "4a", 0.1592, 0.0306, 0], ["Bi", "4a", 0.0105, 0.3025, 0.3362], ["O", "4a", 0.0535, 0.0855, 0.3229], ["S", "4a", 0.0084, 0.6754, 0.3448]], "relaxed_in": "r²SCAN+rVV10", "before_relaxation": {"source": "a calculated one from the Open Quantum Materials Database", "space_group": "Pca2_1", "cell": {"a": 5.696, "b": 9.367, "c": 5.638}, "sites": [["Li", "4a", 0.1499, 0.0363, 0], ["Bi", "4a", 0.0102, 0.3052, 0.3464], ["O", "4a", 0.0577, 0.0877, 0.3289], ["S", "4a", 0.01, 0.6712, 0.3508]]}}, "notes_on_the_results": {"notes": ["Through its 3 O and 1 S, Li shares edges with 2 Bi, and corners with 6 Li (Li–O–Li 96 to 122°) and 3 Bi. Through its 1 O and 4 S, Bi shares edges with 2 Li and 4 Bi, and corners with 3 Li and 4 Bi (Bi–S–Bi 171°).", "The strongest bonds, judged by their lengths, form layers, and the shortest contact between those is Bi–S at 3.48 Å.", "The formation energy is relative to bcc Li, rhombohedral Bi, O₂ molecules and orthorhombic S₈.", "No moments survive from a start with parallel spins.", "The band gap is indirect, from a point near k = (0.48, 0.5, 0.48) to the zone-boundary point k = (0.5, 0, 0.5). The least direct gap lies at a point near k = (0.48, 0.5, 0.48). Here k is in the reciprocal axes of the conventional cell."]}, "run_times": {"relaxation_and_ground_state": ["The learned potential PET-MAD, first guess at the structure, which DFT may not use (16 atoms): 10 s on 4 vCPUs (AMD EPYC).", "r²SCAN+rVV10 single point, 2 runs (16 atoms): 22 s (36 k-points, spin-polarised) and 27 s (24 k-points) on 4 vCPUs (Intel Xeon).", "r²SCAN+rVV10 relaxation, 2 runs (16 atoms): 18 s (150 k-points, 5 steps) and 27 s (36 k-points, 9 steps) on 16 vCPUs (Intel Xeon).", "r²SCAN+rVV10 single point with band energies, 2 runs (16 atoms, 36 k-points): 11 s (bands at 25 k-points) and 13 s (bands at 49 k-points) on 16 vCPUs (Intel Xeon).", "r²SCAN+rVV10 single point with band energies, 4 runs (16 atoms, 36 k-points): from 18 s (bands at 6 k-points) to 35 s (bands at 17 k-points) on 4 vCPUs (Intel Xeon), summing to 1.8 min.", "r²SCAN+rVV10+SOC single point with band energies, 2 runs (16 atoms, 24 k-points): 13 s (bands at 14 k-points) and 40 s (with a search for the band edges over many further k-points) on 16 vCPUs (Intel Xeon).", "Together these used 44 vCPU-minutes."]}}